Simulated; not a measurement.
{"formula": "Sr4Ag", "space_group": "Pm-3m", "property": "Bader charges", "method": {"name": "r²SCAN, with Bader's analysis of the density", "program": "our DFT code", "known_error": "In our tests on over 100 crystals, our DFT code's and VASP's mean charges of an element differed by 0.01 e in the median, and by about 0.3 e at most, in perchlorates, where our DFT code's match a calculation with all the electrons."}, "notes": ["Sites are numbered by element in the order of the structure's list, and are given only where an element's atoms differ by 0.05 e or more.", "A Bader charge is not an oxidation state: in a salt it's usually smaller, and in an alloy it also counts how the atoms share the space.", "Our own script averages the atoms' charges, and gives any maximum of the density on a bond between two like atoms of a non-metal or metalloid to those atoms.", "The remaining notes are on the crystal's structure and ground state.", "r²SCAN can give a metal moments that are too large, or that the real one lacks, and can choose the wrong order."], "caution": "Some of these results are doubtful; see the notes after them.", "values": {"mean_charges_e": null}, "structure": {"cell": {"a": 6.295}, "sites": [["Sr", "1a", 0, 0, 0], ["Sr", "3c", 0, 0.5, 0.5], ["Ag", "1b", 0.5, 0.5, 0.5]], "relaxed_in": "r²SCAN", "starting_structure": "a calculated one from the Alexandria database"}, "ground_state": {"method": "r²SCAN", "program": "our DFT code", "energy_above_hull_meV_per_atom": 33, "magnetic_order": "ferromagnetic"}, "notes_on_the_results": {"notes": ["A run for this analysis departs from the ground state's: a moment differs by 0.16 μB. So one of the two isn't converged, or they are in different states. For that reason its figures, which follow, don't count as the crystal's values.", "Bader charges, in e, as each element's mean: Sr +0.64 and Ag −2.55.", "Where an element's atoms differ, their charges by site are: Sr1 −0.30 and Sr2 +0.95.", "The atoms' regions have mean volumes, in Å³, of: Sr 45.0 and Ag 69.6."]}, "run_times": {"this_property": ["Our DFT code, r²SCAN single point with Bader charges, 2 runs (5 atoms, 500 k-points, spin-polarised): 45 to 60 s each on 4 vCPUs (Intel Xeon)."]}}